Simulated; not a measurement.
{"formula": "FeAuBr4", "space_group": "P-42c", "property": "relaxed structure and formation energy", "method": {"name": "r²SCAN+U+rVV10 (U = 2.5 eV on Fe)", "program": "our DFT code", "known_error": "On oxides and halides with a U in our tests, it missed measured formation enthalpies by 0.03 eV per atom and volumes by 2% on average. Its competing phases and elements may have used any of our builds. Put on one zero, their energies agreed within 0.13 meV per atom in nine of ten, but about one magnetic run in fifty ended in another state."}, "notes": ["A learned potential took the relaxation's first steps, and DFT finished it. No distortion of lower symmetry was looked for, except any that an order of spins or orbitals brings, so the crystal may be unstable against one.", "The values with spin–orbit coupling rest on a further run, with no atom moved and the spins started along c. All the others leave it out. In our tests on six compounds, our DFT code and VASP differed by 0.01 eV per atom on average in the coupling's effect on the formation energy.", "The hull is built from a list of measured and predicted phases of these elements, in the same method. Most of those were relaxed by a learned potential and then loosely by DFT, which in a few left the potential's cell as it was.", "The energies of the metals with a U, and of O₂, F₂ and Cl₂, each have a shift that is fitted to measured formation enthalpies.", "The formation energy is relative to Fe's fitted energy, fcc Au and solid Br₂.", "Our list of phases has no other structure of this formula, so none was compared.", "In our tests on five chlorides and bromides, the gap in r²SCAN with a U was up to 1.5 eV too narrow.", "r²SCAN+U+rVV10 can choose the wrong magnetic order, or give one to a crystal that really has none."], "structure": {"cell": {"a": 5.743, "c": 11.042}, "sites": [["Fe", "2b", 0.5, 0, 0.25], ["Au", "2e", 0, 0, 0], ["Br", "8n", 0.2612, 0.2742, 0.6326]], "relaxed_in": "r²SCAN+U+rVV10 (U = 2.5 eV on Fe)", "before_relaxation": {"source": "a calculated one from the Alexandria database", "space_group": "P-42c", "cell": {"a": 6.159, "c": 10.995}, "sites": [["Fe", "2b", 0.5, 0, 0.25], ["Au", "2e", 0, 0, 0], ["Br", "8n", 0.2337, 0.2821, 0.6294]]}}, "values": {"formation_energy_eV_per_atom": -0.365, "energy_above_hull_meV_per_atom": 130, "band_gap_eV": 1.28, "gap_is_direct": false, "least_direct_gap_eV": 1.39, "density_g_per_cm3": 5.22, "volume_Å3_per_atom": 30.35, "magnetic_order": "antiferromagnetic", "kind_of_order_is_decided_in_this_method": true, "net_moment_μB_per_formula_unit": 0.0, "formation_energy_with_spin_orbit_eV_per_atom": -0.352, "band_gap_with_spin_orbit_eV": 1.2, "dimensions_of_bonding": 3, "is_polar": false, "nearest_neighbours_Å": {"Fe–Br": 2.37, "Au–Br": 2.62}, "neighbours": {"Fe": "4 Br at 2.37 Å [FeBr₄ tetrahedron, angles 101 to 114°]", "Au": "4 Br at 2.62 Å [AuBr₄ tetrahedron]", "Br": "1 Fe at 2.37 Å and 1 Au at 2.62 Å (Fe–Br–Au 106°)"}, "shortest_distances_of_other_pairs_Å": {"Fe–Au": 3.98}, "lowest_mixture_of_other_formulas": [{"formula": "FeBr2", "space_group": "P-3m1", "share_of_atoms": 0.5, "formation_energy_eV_per_atom": -0.838, "structure_is_from": "the Materials Project"}, {"formula": "AuBr3", "space_group": "P2_1/c", "share_of_atoms": 0.444, "formation_energy_eV_per_atom": -0.172, "structure_is_from": "the Materials Project"}, {"formula": "Au", "share_of_atoms": 0.056}], "energy_above_that_mixture_meV_per_atom": 130}, "notes_on_the_results": {"notes": ["Through its 4 Br, Fe shares corners with 4 Au. Through its 4 Br, Au shares corners with 4 Fe.", "Occupations of the d shells' natural orbitals, out of 1 for each spin, with U = 2.5 eV on Fe: Fe, majority 1.00 × 5 and minority 0.29 × 2, 0.23, 0.15, 0.13.", "The band gap is indirect, from M to Γ. The least direct gap lies at M."]}, "run_times": {"relaxation_and_ground_state": ["The learned potential PET-OMat, first guess at the structure, which DFT may not use (12 atoms): 9 s on 4 vCPUs (Intel Xeon).", "Our DFT code, r²SCAN+U+rVV10 single point, 6 runs (12 atoms, spin-polarised): from 8 s (32 k-points, light settings) to 25 s (36 k-points) on 4 vCPUs, summing to 1.7 min.", "Our DFT code, r²SCAN+U+rVV10 single point, 5 runs (spin-polarised): from 6 s (24 atoms, 18 k-points, light settings) to 50 s (48 atoms, 8 k-points, light settings) on 16 vCPUs, summing to 2.2 min.", "Our DFT code, r²SCAN+U+rVV10 relaxation, 2 runs (12 atoms, 75 k-points, spin-polarised): 10 s (2 steps) and 16 s (6 steps) on 16 vCPUs (Intel Xeon).", "Our DFT code, r²SCAN+U+rVV10 single point (12 atoms, 32 k-points, light settings): 37 s on 4 vCPUs (Intel Xeon).", "Our DFT code, r²SCAN+U+rVV10 single point with band energies, 2 runs (12 atoms, 100 k-points, spin-polarised): 13 s (bands at 8 k-points) and 32 s (bands at 66 k-points) on 16 vCPUs.", "Our DFT code, r²SCAN+U+rVV10 single point with band energies (12 atoms, 16 k-points, bands at 12 k-points, spin-polarised): 11 s on 4 vCPUs (AMD EPYC).", "Our DFT code, r²SCAN+U+rVV10+SOC single point with band energies (12 atoms, 16 k-points, bands at 12 k-points): 33 s on 16 vCPUs (Intel Xeon).", "Together these used 73 vCPU-minutes."]}}